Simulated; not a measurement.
{"formula": "KTaOBr4", "space_group": "C2", "property": "band gap", "method": {"name": "HSE06, without phonons or spin–orbit coupling, but for the values that name the coupling", "program": "dft", "known_error": "In our tests on 25 oxides of early transition metals to which it gave 2 to 4 eV, HSE06 missed the measured gap, mostly an edge of absorption, by 0.4 eV on average, and was usually too wide."}, "notes": ["HSE06's band edges were sought on its k-mesh, at points where the ground state's bands lie at or near their edges, and where its own levels pointed to a narrower gap. So a place that symmetry doesn't fix is usually taken from those bands, and is only rough.", "The change that spin–orbit coupling makes to the gap is from HSE06 made self-consistent with it.", "Coordinates of k are in the reciprocal axes of the conventional cell."], "structure": {"cell": {"a": 13.283, "b": 3.901, "c": 7.558, "beta": 107.04}, "sites": [["K", "2a", 0, 0, 0], ["Ta", "2b", 0, 0.535, 0.5], ["O", "2b", 0, 0.0052, 0.5], ["Br", "4c", 0.1403, 0.4974, 0.3332], ["Br", "4c", 0.1439, 0.498, 0.8092]], "relaxed_in": "r²SCAN+rVV10", "starting_structure": "a calculated one, made by putting other elements into a structure from the Materials Project or the Crystallography Open Database and relaxing it with the learned potential PET-OMat"}, "values": {"band_gap_eV": 3.24, "gap_type": "indirect", "valence_top_at": "near k = (0.65, 0, −0.24)", "conduction_bottom_at": "zone-boundary point k = (1, 0, 0)", "least_direct_gap_eV": 3.28, "least_direct_gap_at": "zone-boundary point k = (1, 0, 0)", "band_gap_with_spin_orbit_eV": 3.09, "gap_type_with_spin_orbit": "indirect, but nearly direct", "least_direct_gap_with_spin_orbit_eV": 3.11}, "ground_state": {"method": "r²SCAN+rVV10", "program": "dft", "energy_above_hull_meV_per_atom": 0, "band_gap_eV": 2.5, "band_gap_with_spin_orbit_eV": 2.38, "magnetic_order": "none"}, "run_times": {"this_property": ["HSE06 single point with band energies, 2 runs (7 atoms): 6 s (30 k-points, bands at 4 k-points) and 21 s (60 k-points, bands at 5 k-points) on 16 vCPUs.", "HSE06+SOC single point with band energies (7 atoms, 30 k-points, bands at 4 k-points): 34 s on 16 vCPUs (AMD EPYC).", "Together these used 16 vCPU-minutes."]}}